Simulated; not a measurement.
{"formula": "Hf2GaSb3", "space_group": "P-4m2", "property": "optical response and colour of a metal", "method": {"name": "r²SCAN", "program": "dft", "known_error": "In our tests on 21 metals, its reflectance near 633 nm missed the measured one by 4 percentage points in the median, but by 19 to 28 in copper, TiN and AuAl₂, and in an earlier test by 38 in VN."}, "notes": ["The spectrum is that of independent particles, without local fields or spin–orbit coupling. The free electrons' damping isn't calculated, but taken as 0.1 eV. The transitions between bands are smeared by 0.1 eV, and their lifetimes, which would smooth peaks and dips, are left out.", "A reflectance is a flat surface's at normal incidence, and the colour is that of its mirror reflection in daylight. They and ε are means over polarisations. The film is free-standing and has that mean ε, and the sunlight is AM1.5G. The sphere is far smaller than the wavelength, and a value for a range is a mean over photon energy. The dip is the lowest clear local minimum from 390 to 750 nm, and its place is only rough.", "The lowest plasmon is taken as the first energy at which ε₁ rises through zero with an ε₂ under 2, or under 5 if that zero is sharp. The strongest peak of energy loss can lie far higher. Over 8 eV ε₁ often grazes zero, so the plasmon can be many eV wide, and another zero could have counted. Its energy hasn't been tested against measurement."], "values": {"unscreened_plasma_energy_of_free_electrons_eV": 4.12, "least_unscreened_plasma_energy_over_polarisations_eV": 2.13, "polarisation_of_plasmon_and_onset": "across c", "lowest_plasmon_eV": 17.14, "interband_onset_eV": null, "reflectance_percent": {"450 nm": 50, "550 nm": 43, "633 nm": 45, "650 nm": 44}, "permittivity_at_633_nm": {"ε1": 9.9, "ε2": 15}, "dip_in_reflectance": {"wavelength_nm": 560, "reflectance_percent": 43}, "interband_ε2": {"0.5 eV": 26, "0.75 eV": 23, "1 eV": 23, "1.25 eV": 19, "1.5 eV": 13, "2 eV": 15, "3 eV": 19, "5 eV": 16}, "colour_CIELAB": {"L*": 73, "a*": 2, "b*": -6, "C*": 6}, "sunlight_absorbed_by_an_opaque_piece_percent": 50, "daylight_through_a_10_nm_film_percent": 28, "width_of_hyperbolic_range_eV": 0.0, "absorption_of_a_small_sphere_in_water_um2_per_um3": {"400 to 700 nm": 9.3, "700 to 1350 nm": 5.9}, "mean_interband_ε2_from_800_to_2500_nm": 21}, "structure": {"cell": {"a": 3.908, "c": 8.685}, "sites": [["Hf", "2g", 0, 0.5, 0.2605], ["Ga", "1a", 0, 0, 0], ["Sb", "1b", 0.5, 0.5, 0], ["Sb", "2g", 0, 0.5, 0.6151]], "relaxed_in": "r²SCAN", "starting_structure": "a calculated one from the Materials Project"}, "ground_state": {"method": "r²SCAN", "program": "dft", "energy_above_hull_meV_per_atom": 0, "magnetic_order": "none"}, "notes_on_the_results": {"notes": ["The free electrons' plasma energy is 4.12 eV (4.8 across c and 2.1 along c). The plasmon is given for light polarised across c, where the crystal conducts best. That polarisation's ε₁ first rises through zero at 1.40 eV, but with an ε₂ of 16 that is too damped to count as a plasmon. The lowest zero that is sharp, or has little loss, is the plasmon at 17.14 eV.", "Up to 8 eV, the mean ε₂ of the transitions between bands has local peaks of 27 at 0.5 eV and 21 at 3.6 eV. For light polarised across c, the ε₂ of the transitions between bands is already over 1 at 0.3 eV, the lowest energy that is looked at, so no onset is given. A clear window, in which it stays under 1 just above the plasmon, is looked for only where the plasmon lies under 5 eV.", "At 633 nm, depending on the polarisation, it reflects 46% across c and 42% along c, a contrast of 5 points by the unrounded values.", "The absorption of a small sphere of it in water has no strong, clear peak between 0.5 and 5 eV, but rises to 33 μm² per μm³ by 5 eV. The sphere's plasmon needs ε₁ near −3.5 and a small ε₂.", "From 0.3 eV, the lowest energy that is looked at, to 1.40 eV, ε₁ is negative for one polarisation and positive for another, and that is the widest of several such stretches. But to count as hyperbolic it has to be larger in size than ε₂ in both, and no such range is 0.05 eV wide. Within that stretch it comes nearest at 0.68 eV, where ε is −23 + 32i across c and 16 + 23i along c."]}, "run_times": {"this_property": ["r²SCAN single point with independent-particle optics (6 atoms, 432 k-points, 48 empty bands): 5.6 min on 4 vCPUs (AMD EPYC)."]}}